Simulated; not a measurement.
{"formula": "NiGe", "space_group": "P6_3/mmc", "property": "Raman spectrum", "method": {"name": "harmonic modes at Γ, from force constants by perturbation theory in r²SCAN", "program": "The DFT code, with our own scripts for the modes and their symmetries", "known_error": "In our tests on 8 metals, half of 23 measured Raman lines were met within 2.1%, but three were 13 to 15% off."}, "notes": ["The lines' areas aren't calculated.", "The k-points can move a metal's low modes far: in our tests a denser mesh raised one by half in one metal, and made a large imaginary one real in another."], "caution": "Some of these results are doubtful; see the notes after them.", "values": {"lines_allowed_by_symmetry": 1, "strongest_line_cm-1": 175, "strongest_line_percent_of_area": null, "strongest_line_efficiency_1e-9_per_cm_per_sr": null, "total_efficiency_1e-9_per_cm_per_sr": null, "lines": [{"frequency_cm-1": 175, "symmetry": "E2g", "kinetic_energy_and_motion": "Ge 100%"}], "optical_modes_by_where_symmetry_allows_them": {"Raman": "E2g", "infrared": "A2u + E1u", "neither Raman nor infrared": "B1g + B2u + E2u"}}, "structure": {"cell": {"a": 3.609, "c": 4.879}, "sites": [["Ni", "2a", 0, 0, 0], ["Ge", "2c", "1/3", "2/3", 0.25]], "relaxed_in": "r²SCAN", "starting_structure": "a calculated one from the Alexandria database"}, "ground_state": {"method": "r²SCAN", "program": "dft", "energy_above_hull_meV_per_atom": 28, "magnetic_order": "none"}, "notes_on_the_results": {"notes": ["In r²SCAN the crystal has no gap, so any laser would be in resonance.", "In its harmonic spectrum, by frozen waves, a mode at Γ or on the zone's boundary is too soft, beside the calculation's noise, to be sure of its frequency or that it's real.", "The remaining notes are on the crystal's structure and ground state.", "The crystal lies 28 meV per atom above another structure of this formula, a measured one (COD 9008935) in space group Pnma."]}, "run_times": {"this_property": ["r²SCAN DFPT Γ-point phonons with their ground state (4 atoms, 4,536 k-points): 5.2 min on 16 vCPUs (AMD EPYC)."]}}